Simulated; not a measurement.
{"formula": "KNa2CuO2", "space_group": "I4mm", "property": "surface energy and band edges", "of": {"face": "(1 0 1)", "terminations": ["K, with Na at 0.82 Å beneath it as cut", "Na, with O at 0.43 Å beneath it as cut"]}, "method": {"name": "r²SCAN on a slab", "program": "dft"}, "notes": ["The slab's two sides differ, so its energy and stress are their means, and any pair of numbers is in the order of the terminations.", "The slab is bare and stoichiometric. A learned potential (PET-OMat) chose its cut.", "The remaining notes are on the crystal's structure and ground state.", "A real form can lie above another if it is made at high pressure or temperature. DFT can also misrank two forms, as r²SCAN puts rutile above anatase, and hcp Co above bcc.", "r²SCAN binds monovalent Cu in oxides too weakly against divalent Cu and the metal, by about 0.1 eV for each Cu atom in our test against measurement. So it makes Cu₂O unstable against CuO and Cu, though the real one is stable.", "r²SCAN puts Cu's and Ag's filled d levels too high, so such a compound's gap is typically 0.8 to 1.5 eV too narrow, and can close."], "caution": "Some of these results are doubtful; see the notes after them.", "structure": {"cell": {"a": 4.355, "c": 10.601}, "sites": [["K", "2a", 0, 0, 0], ["Na", "4b", 0, 0.5, 0.2035], ["Cu", "2a", 0, 0, 0.4288], ["O", "2a", 0, 0, 0.2606], ["O", "2a", 0, 0, 0.5978]], "relaxed_in": "r²SCAN", "starting_structure": "a calculated one from the Materials Project", "slab": {"atoms": 36, "thickness_A": 24.2, "surface_cell": {"a": 4.36, "b": 6.13, "gamma": 110.8}}}, "values": {"mean_surface_energy_J_per_m2": null, "ionisation_energy_eV": null, "electron_affinity_eV": null}, "ground_state": {"method": "r²SCAN", "program": "dft", "energy_above_hull_meV_per_atom": 7, "magnetic_order": "none"}, "notes_on_the_results": {"notes": ["Those differ slightly, which adds to the error of any difference between the runs, and can by itself fail a check.", "As cut, the slab has an electric field inside, from a polar cut or from charge that passes between its sides, and it wasn't relaxed. Another termination of this face needn't have one. Such a field tilts a slab's levels, and makes its energy depend on its thickness. So its figures are unreliable, and none is given as a value.", "The cut breaks 8.0 K–O (3.25 Å) and 8.0 Na–O (2.26 to 2.45 Å) bonds per nm², for the two new faces together.", "The remaining notes are on the crystal's structure and ground state.", "The crystal lies 7 meV per atom above another structure of this formula, one from Alexandria in space group Pnnm."], "on_the_method": {"known_error": "None applies, since it gives no value."}}, "run_times": {"this_property": ["The learned potential PET-OMat, first guess at the structure, which DFT may not use (6 atoms): 7 s on 4 vCPUs (Intel Xeon).", "The learned potential PET-OMat, screening and relaxations of candidate slabs, 4 runs (at most 128 atoms): from 35 s (1 face) to 4.3 min (12 faces) on 16 vCPUs (Intel Xeon), summing to 7.0 min.", "r²SCAN relaxation in a fixed cell, 4 runs (cell with vacuum, 5 steps): from 16 s (30 atoms, 8 k-points) to 2.5 min (84 atoms, 12 k-points) on 16 vCPUs (Intel Xeon), summing to 4.2 min.", "r²SCAN single point, 8 runs: from 5 s (6 atoms, 120 k-points) to 93 s (6 atoms, 2,873 k-points) on 4 vCPUs, summing to 3.8 min.", "r²SCAN single point, 10 runs: from 27 s (48 atoms, 10 k-points, cell with vacuum) to 3.6 min (84 atoms, 45 k-points, cell with vacuum) on 16 vCPUs (Intel Xeon), summing to 14 min.", "r²SCAN single point with band energies, 2 runs (cell with vacuum): 62 s (48 atoms, 10 k-points, bands at 21 k-points) and 2.6 min (84 atoms, 15 k-points, bands at 14 k-points) on 16 vCPUs (Intel Xeon).", "r²SCAN single point with band energies, 2 runs (6 atoms, bands at 1 k-point): 4 s (147 k-points) and 5 s (75 k-points) on 4 vCPUs.", "HSE06 single point with band energies (6 atoms, 147 k-points, bands at 1 k-point): 17 s on 16 vCPUs (Intel Xeon).", "HSE06 single point, 2 runs (6 k-points, cell with vacuum): 66 s (30 atoms) and 2.6 min (60 atoms) on 16 vCPUs (Intel Xeon).", "r²SCAN single point, 2 runs (72 atoms, cell with vacuum): 6.5 min (12 k-points) and 22 min (63 k-points) on 16 vCPUs (Intel Xeon).", "Together these used 17 vCPU-hours.", "These runs were for 5 cuts of its faces together."]}}